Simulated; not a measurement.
{"formula": "Ag2MgSnTe4", "space_group": "I-4", "property": "phonon spectrum", "method": {"name": "harmonic phonons by finite displacements in r²SCAN+rVV10", "program": "The DFT code for the forces and phonopy 4.13 for the interpolation, with our own scripts for the force constants and sums", "known_error": "In our tests of r²SCAN on insulators without moments, the highest optical frequency at Γ, without any longitudinal shift, was typically 1.3% from the measured one (91 crystals) and the entropy at 298 K 1.2% (62), with nine in ten within about 6 and 4%, but one soft polar mode was 30% too low."}, "notes": ["The force constants are from frozen waves at 4 distinct wavevectors, on a superlattice that is at least 12 Å across.", "The LO–TO splitting is from Born charges and ε∞ found by perturbation theory with r²SCAN.", "The optical frequencies at Γ are without the shift of the longitudinal modes.", "The sums over the modes are given whether or not the crystal survives to each temperature, and leave out anharmonicity and thermal expansion.", "An instability between the calculated wavevectors could be missed, as could a weak one to a uniform strain.", "The Debye temperature is that of a Debye spectrum with the same mean frequency, and can lie far from the usual one, which rests on the sound waves.", "The dispersion's lines are in the reciprocal axes of the conventional cell, and run from Γ up to the wave that doubles the primitive cell. A point with * is interpolated, which is least sure for the lowest branches, and can make a real mode imaginary. At ζ = 0 the longitudinal modes have their shift for that direction.", "Wavevectors q are in the reciprocal axes of the conventional cell.", "The values leave out spin–orbit coupling.", "The remaining notes are on the crystal's structure and ground state.", "r²SCAN+rVV10 puts Cu's and Ag's filled d levels too high, so such a compound's gap is typically 0.6 to 1.1 eV too narrow, and can close.", "With spin–orbit coupling a gap in r²SCAN+rVV10 is usually too narrow, so it needn't be nearer the real one than the gap without."], "values": {"has_imaginary_modes": false, "highest_frequency_cm-1": 261, "optical_frequencies_at_gamma_cm-1": [25, 25, 47, 51, 57, 57, 108, 108, 118, 119, 120, 133, 133, 134, 134, 179, 179, 182, 246, 253, 253], "highest_longitudinal_frequency_at_gamma_cm-1": 261, "frequencies_at_zone_boundary_cm-1": {"q = (1/2, 1/2, 0)": [23, 25, 28, 29, 33, 34, 50, 54, 85, 99, 104, 104, 122, 128, 129, 131, 137, 140, 181, 183, 184, 247, 254, 260], "q = (0, 0, 1)": [23, 23, 34, 34, 34, 40, 43, 43, 70, 90, 111, 111, 125, 128, 130, 132, 132, 137, 181, 181, 189, 254, 258, 258], "q = (1/2, 0, 1/2)": [26, 28, 32, 40, 42, 48, 54, 57, 76, 88, 103, 107, 121, 125, 131, 134, 135, 137, 179, 183, 186, 242, 256, 260]}, "dispersion_cm-1": {"(ζ, 0, 0)": {"ζ = 0": [0, 0, 0, 25, 25, 47, 51, 57, 57, 108, 110, 118, 119, 120, 133, 134, 134, 135, 179, 182, 184, 246, 253, 261], "ζ = 1/4*": [18, 21, 27, 31, 37, 46, 50, 56, 57, 102, 104, 116, 120, 123, 132, 133, 135, 136, 179, 181, 185, 244, 254, 260], "ζ = 1/2*": [27, 29, 30, 37, 44, 49, 52, 56, 74, 94, 96, 111, 119, 126, 131, 134, 136, 137, 179, 183, 185, 243, 256, 260], "ζ = 3/4*": [26, 27, 33, 36, 40, 43, 46, 50, 76, 91, 103, 110, 122, 125, 131, 133, 136, 137, 181, 183, 186, 249, 258, 259], "ζ = 1": [23, 23, 34, 34, 34, 40, 43, 43, 70, 90, 111, 111, 125, 128, 130, 132, 132, 137, 181, 181, 189, 254, 258, 258]}, "(ζ, ζ, 0)": {"ζ = 0": [0, 0, 0, 25, 25, 47, 51, 57, 57, 108, 110, 118, 119, 120, 133, 134, 134, 135, 179, 182, 184, 246, 253, 261], "ζ = 1/8*": [13, 16, 25, 28, 30, 46, 50, 56, 57, 105, 106, 118, 120, 121, 132, 133, 135, 136, 180, 181, 185, 245, 254, 261], "ζ = 1/4*": [22, 26, 28, 31, 43, 47, 51, 55, 58, 101, 103, 115, 121, 124, 130, 135, 136, 136, 180, 181, 185, 244, 255, 260], "ζ = 3/8*": [25, 27, 30, 31, 37, 39, 49, 54, 75, 100, 103, 108, 121, 127, 129, 134, 136, 138, 181, 183, 184, 245, 255, 259], "ζ = 1/2": [23, 25, 28, 29, 33, 34, 50, 54, 85, 99, 104, 104, 122, 128, 129, 131, 137, 140, 181, 183, 184, 247, 254, 260]}, "(0, 0, ζ)": {"ζ = 0": [0, 0, 0, 25, 25, 47, 51, 57, 57, 108, 108, 118, 119, 122, 133, 133, 134, 137, 179, 179, 188, 253, 253, 255], "ζ = 1/4*": [9, 9, 20, 25, 25, 46, 50, 55, 55, 109, 109, 115, 119, 121, 133, 133, 133, 138, 179, 179, 188, 254, 254, 255], "ζ = 1/2*": [17, 17, 27, 27, 35, 46, 48, 51, 51, 107, 110, 110, 122, 122, 132, 133, 133, 139, 180, 180, 188, 255, 256, 256], "ζ = 3/4*": [23, 23, 30, 30, 35, 42, 46, 46, 61, 97, 111, 111, 124, 126, 131, 133, 133, 138, 181, 181, 189, 254, 257, 257], "ζ = 1": [23, 23, 34, 34, 34, 40, 43, 43, 70, 90, 111, 111, 125, 128, 130, 132, 132, 137, 181, 181, 189, 254, 258, 258]}}, "density_of_states": {"bin_width_cm-1": 20, "percent_of_modes": [1, 19, 14, 2, 5, 9, 24, 0, 2, 11, 0, 0, 12, 0]}, "mean_frequency_cm-1": 115, "mean_frequency_by_element_cm-1": {"Ag": 77, "Mg": 229, "Sn": 129, "Te": 103}, "debye_temperature_of_the_mean_frequency_K": 222, "widest_gap_cm-1": 53, "branch_groups": [{"branches": 18, "range_cm-1": [0, 141], "kinetic_energy_percent": {"Te": 57, "Ag": 33}}, {"branches": 3, "range_cm-1": [179, 189], "kinetic_energy_percent": {"Sn": 57, "Te": 43}}, {"branches": 3, "range_cm-1": [242, 261], "kinetic_energy_percent": {"Mg": 87, "Te": 13}}], "zero_point_energy_meV_per_atom": 21.5, "vibrational_free_energy_meV_per_atom": {"50 K": 19, "100 K": 11, "200 K": -20, "298 K": -62, "600 K": -236, "1000 K": -526}, "vibrational_entropy_J_per_K_mol_atoms": {"50 K": 10.5, "100 K": 21.6, "200 K": 36.5, "298 K": 46.0, "600 K": 63.1, "1000 K": 75.8}, "isochoric_heat_capacity_J_per_K_mol_atoms": {"50 K": 12.5, "100 K": 19.3, "200 K": 23.1, "298 K": 24.1, "600 K": 24.7, "1000 K": 24.9}, "isochoric_specific_heat_at_298_K_J_per_g_K": 0.222, "mean_on_site_force_constant_N_per_m": {"Ag": 50, "Mg": 81, "Sn": 147, "Te": 103}, "rms_displacement_along_one_axis_at_298_K_Å": {"Ag": 0.193, "Mg": 0.156, "Sn": 0.129, "Te": 0.145}, "rms_displacement_along_one_axis_at_0_K_Å": {"Ag": 0.055, "Mg": 0.065, "Sn": 0.042, "Te": 0.045}, "rms_displacement_by_axis_at_298_K_Å": {"Ag": {"c": 0.19, "perpendicular to c": 0.194}, "Mg": {"c": 0.151, "perpendicular to c": 0.159}, "Sn": {"c": 0.127, "perpendicular to c": 0.13}, "Te": {"c": 0.149, "perpendicular to c": 0.143}}}, "structure": {"cell": {"a": 6.453, "c": 12.691}, "sites": [["Ag", "2a", 0, 0, 0], ["Ag", "2c", 0, 0.5, 0.25], ["Mg", "2b", 0, 0, 0.5], ["Sn", "2d", 0, 0.5, 0.75], ["Te", "8g", 0.2481, 0.2499, 0.8759]], "relaxed_in": "r²SCAN+rVV10", "starting_structure": "a calculated one from the Alexandria database"}, "ground_state": {"method": "r²SCAN+rVV10", "program": "dft", "energy_above_hull_meV_per_atom": 35, "magnetic_order": "none"}, "notes_on_the_results": {"notes": ["The zone's boundary is listed only where a wave doubles the cell. The softest mode there has 50% of its kinetic energy on Ag and 47% on Te. Ag moves furthest."]}, "run_times": {"this_property": ["r²SCAN+rVV10 single point (8 atoms, 256 k-points): 33 s on 4 vCPUs (AMD EPYC).", "r²SCAN+rVV10 single point, 58 runs: from 18 s (8 atoms, 256 k-points) to 92 s (16 atoms, 128 k-points) on 16 vCPUs (AMD EPYC), summing to 41 min.", "r²SCAN DFPT permittivity and Born charges with their ground state (8 atoms, 128 k-points, further k-points of its own for the field's response): 57 s on 16 vCPUs (AMD EPYC).", "phonopy, phonon spectrum and thermal properties from given force constants (8 atoms): 2 s on 4 vCPUs (AMD EPYC).", "phonopy, phonon density of states from given force constants (8 atoms): 2 s on 4 vCPUs (AMD EPYC).", "phonopy, phonon dispersion from given force constants (8 atoms): 2 s on 4 vCPUs (AMD EPYC).", "Together these used 11 vCPU-hours."]}}